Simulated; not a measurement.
{"formula": "Au12Zn5Al2", "space_group": "C2/m", "property": "plasma frequency and Fermi velocity", "method": {"name": "r²SCAN", "program": "The DFT code and BoltzTraP2 26.3.1", "known_error": "In our tests on 28 metals, its plasma frequencies missed the measured ones by 13% in the median and were mostly too high, most of all in the magnets Fe and FeSn, at 1.7 and 2.6 times the measured."}, "notes": ["BoltzTraP2 interpolated the bands from 4075 irreducible k-points. The sums over the Fermi surface are at 300 K, without spin–orbit coupling. The plasma frequency is Drude's, unscreened. All electrons are taken to have one mean free path λ, which isn't calculated. Correlations that make electrons heavier are left out."], "values": {"plasma_frequency_eV": 5.49, "rms_fermi_velocity_1e5_m_per_s": 9.0, "resistivity_times_mean_free_path_1e-16_ohm_m2": 15.5, "lowest_plasma_frequency_eV": 5.33, "highest_plasma_frequency_eV": 5.63, "resistivity_times_mean_free_path_along_best_axis_1e-16_ohm_m2": 15.0, "resistivity_times_mean_free_path_along_worst_axis_1e-16_ohm_m2": 16.1}, "structure": {"cell": {"a": 13.211, "b": 7.368, "c": 6.634, "beta": 97.26}, "sites": [["Au", "4i", 0.1242, 0, 0.3482], ["Au", "4i", 0.4612, 0, 0.2855], ["Au", "8j", 0.1085, 0.3003, 0.0768], ["Au", "8j", 0.1902, 0.2183, 0.6973], ["Zn", "2a", 0, 0, 0], ["Zn", "4i", 0.2356, 0, 0.037], ["Zn", "4i", 0.33, 0, 0.5725], ["Al", "4h", 0, 0.2065, 0.5]], "relaxed_in": "r²SCAN", "starting_structure": "a calculated one from the Alexandria database"}, "ground_state": {"method": "r²SCAN", "program": "dft", "energy_above_hull_meV_per_atom": 20, "magnetic_order": "none"}, "notes_on_the_results": {"notes": ["The plasma frequency is 5.63 eV at 26° from [101], 5.51 along b and 5.33 at 11° from [10−1], with a root mean square of 5.49. On their own k-mesh, these sums have 0.24 states per eV and atom at the Fermi level.", "The resistivity times λ is 15.0 × 10⁻¹⁶ Ω m² at 26° from [101], 15.4 along b and 16.1 at 11° from [10−1], with a harmonic mean of 15.5."]}, "run_times": {"this_property": ["r²SCAN single point with band energies, 17 runs (19 atoms, 144 k-points): from 26 s (bands at 78 k-points) to 3.2 min (bands at 452 k-points) on 16 vCPUs (Intel Xeon), summing to 22 min.", "BoltzTraP2, band interpolation and Boltzmann transport, 4 runs (19 atoms): from 5 s (7 bands, 78 irreducible k-points) to 13 s (8 bands, 1,356 irreducible k-points) on 4 vCPUs (AMD EPYC), summing to 32 s.", "BoltzTraP2, band interpolation and Boltzmann transport (19 atoms, 8 bands, 4,075 irreducible k-points): 40 s on 32 vCPUs (AMD EPYC).", "Together these used 6.4 vCPU-hours."]}}